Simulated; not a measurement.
{"formula": "Co2ZnGe2", "space_group": "Pmmn", "property": "band gap", "method": {"name": "HSE06, without phonons or spin–orbit coupling", "program": "dft", "known_error": "In our tests HSE06 closed several narrow gaps, of up to 0.3 eV, and an optical one of 0.75 eV. A zero can also be false where the real crystal has a lower symmetry."}, "notes": ["The remaining notes are on the crystal's structure and ground state.", "r²SCAN puts the magnetic metals Cr, Fe and Co too low in energy beside many of their compounds, so one that has been made can seem unstable, most of all where that element is among its competing phases.", "r²SCAN can give a metal moments that are too large, or that the real one lacks, and can choose the wrong order."], "caution": "Some of these results are doubtful; see the notes after them.", "structure": {"origin_choice": 2, "cell": {"a": 3.853, "b": 4.022, "c": 8.604}, "sites": [["Co", "2a", 0.25, 0.25, 0.0148], ["Co", "2a", 0.25, 0.25, 0.34], ["Zn", "2b", 0.25, 0.75, 0.1799], ["Ge", "2b", 0.25, 0.75, 0.4901], ["Ge", "2b", 0.25, 0.75, 0.8318]], "relaxed_in": "r²SCAN", "starting_structure": "a calculated one from the Alexandria database"}, "values": {"band_gap_eV": 0.0, "sizes_of_the_largest_moments_within_atomic_spheres_μB": {"Co": 1.63}}, "ground_state": {"method": "r²SCAN", "program": "dft", "energy_above_hull_meV_per_atom": 69, "band_gap_eV": 0.0, "magnetic_order": "antiferromagnetic"}, "notes_on_the_results": {"notes": ["The moments change markedly in HSE06: one on Co is 1.63 μB, against 0.81 μB in r²SCAN.", "In a metal a hybrid usually overstates the moments of d electrons, so the larger moment needn't be the right one.", "The remaining notes are on the crystal's structure and ground state.", "In its magnetic order, a distortion strains the crystal by up to 0.7%, which is averaged out in the structure that is given."]}, "run_times": {"this_property": ["HSE06 single point with band energies (20 atoms, 60 k-points, bands at 14 k-points, spin-polarised): 4.3 min on 16 vCPUs (Intel Xeon).", "HSE06 single point (20 atoms, 60 k-points, spin-polarised): 1.9 min on 16 vCPUs (Intel Xeon).", "Together these used 1.7 vCPU-hours."]}}